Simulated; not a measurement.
{"formula": "La4Ru3", "space_group": "C2/m", "property": "Mössbauer parameters", "of": {"nucleus": "99Ru"}, "method": {"name": "r²SCAN", "program": "dft", "known_error": "In our tests its isomer shifts missed 11 measured ones by 0.06 mm/s on average, of a range of 1.9."}, "notes": ["The parameters are for atoms at rest. Velocities are for the γ ray of 89.4 keV. The coupling is eQVzz, for the excited level's tabulated quadrupole moment Q of +231 mb (Stone, IAEA, INDC(NDS)-0833, 2021). A site's number counts its element's sites in the structure's order.", "The isomer shift is against Ru metal, from the density at the nucleus by a straight line that is fitted to the measured shifts of 11 sites. Four of those are complex ions, which we calculated in salts of our own choice. We haven't compared this nucleus's calculated couplings with measured ones."], "values": {"sites": {"Ru1": {"isomer_shift_mm_per_s": 0.02, "quadrupole_coupling_mm_per_s": 0.61, "Vzz_1e21_V_per_m2": 7.87, "asymmetry": 0.61, "Vzz_axis": "at 28° to its shortest bond (to La)"}, "Ru2": {"isomer_shift_mm_per_s": 0.08, "quadrupole_coupling_mm_per_s": -0.67, "Vzz_1e21_V_per_m2": -8.68, "asymmetry": 0.77, "Vzz_axis": "at 18° to its shortest bond (to Ru)"}}, "mean_isomer_shift_mm_per_s": 0.06}, "structure": {"cell": {"a": 8.246, "b": 15.601, "c": 6.21, "beta": 120.02}, "sites": [["La", "4g", 0, 0.1758, 0], ["La", "4i", 0.3053, 0, 0.1831], ["La", "8j", 0.2375, 0.3611, 0.3339], ["Ru", "4i", 0.0074, 0, 0.2653], ["Ru", "8j", 0.1169, 0.299, 0.7382]], "relaxed_in": "r²SCAN", "starting_structure": "a calculated one, made by putting other elements into a structure from the Materials Project or the Crystallography Open Database and relaxing it with the learned potential PET-OMat"}, "ground_state": {"method": "r²SCAN", "program": "dft", "energy_above_hull_meV_per_atom": 40, "magnetic_order": "none"}, "notes_on_the_results": {"notes": ["By Löwdin's projections, Ru1's d orbitals hold 7.53 electrons, and dxy + dx²−y² − (dxz + dyz)/2 − dz² is −0.02, with z along the axis of Vzz; Ru2's d orbitals hold 7.47 electrons, and dxy + dx²−y² − (dxz + dyz)/2 − dz² is +0.15, with z along the axis of Vzz. These counts move charge from anions to cations, so they compare only between sites with like neighbours, and to about 0.03 electron. A positive imbalance makes Vzz more positive, but uneven p orbitals, which aren't counted, often outweigh it."]}, "run_times": {"this_property": ["r²SCAN single point with electric field gradients, 2 runs (14 atoms): 19 s (288 k-points) and 34 s (576 k-points) on 16 vCPUs (AMD EPYC).", "r²SCAN single point (14 atoms, 288 k-points): 28 s on 16 vCPUs (AMD EPYC).", "Together these used 22 vCPU-minutes."]}}